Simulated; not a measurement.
{"pair": "Te–Tl", "atomic_numbers": [52, 81], "series": ["Short-range repulsion between Te and another atom", "Short-range repulsion between Tl and another atom"], "about": "The energy of two neutral atoms as they're pushed together, over that of the separate atoms in the same method. It sets how an ion scatters and slows in plasma etching, sputtering and implantation. Each value is that of the lowest electronic state found with the nuclei at rest. A real collision can be too fast to stay in that state, and can eject electrons, and in a solid the neighbours change the last few eV.", "method": "All-electron calculations in PySCF, spin-unrestricted, with scalar relativity (spin-free X2C), Gaussian nuclei, density fitting and no spin–orbit coupling. The basis is Dyall's uncontracted all-electron triple-zeta one, to which we added even-tempered diffuse functions, and d and f functions in its gaps. It has no counterpoise correction. Of the functionals, r²SCAN is the main one, and only ωB97M-V has a term for dispersion.", "search": "At each distance r²SCAN searched the spins and the numbers of filled σ, π, δ and φ orbitals, in the like double-zeta basis, with real orbitals and the symmetry C2v. It moved one electron at a time, tried the neighbouring distances' configurations and orbitals, and tried opposite spins on the two atoms. The other methods ranked up to twelve of its configurations within 2 eV of its lowest, in that basis. Its own lowest few and each of theirs were then run in the triple-zeta basis, where each method gives its lowest. They all start from r²SCAN's orbitals, so they can miss a state that it puts higher or lacks, as where Hartree–Fock would part the two spins further, or slide into another of the same symmetry. No solution's stability was tested, so one may be a saddle point, and too high. For each free atom, up to eight within 2 eV were run in every method. A d-block atom was also run from every high-spin filling of its s and d orbitals, and of their hybrids. Under about 100 eV, Hartree–Fock then made a like search of its own for the pair, and gives the lower of its two results. MP2 and CCSD(T) weren't run on that search's states.", "correlated_methods": "CCSD(T) is unrestricted MP2 in the triple-zeta basis, plus the difference between CCSD(T) and MP2 in the double-zeta one, without its highest empty orbitals. For the pair it's the lowest over the configurations that are lowest in r²SCAN, ωB97M-V or MP2. A run with an amplitude over 0.6 has broken down, and isn't counted, for the pair or for an atom. CCSD(T) also needs the same Hartree–Fock determinant in both bases. So under 100 eV it isn't given where a jump in the difference between their MP2 correlation energies suggests otherwise, as at about 0.2% of points. MP2 and CCSD(T) correlate the outer 29 of the 133 electrons, and are given only at distances where a gap still lies between those and the rest. In MP2 tests of four heavy pairs that freeze shallow shells, that raised the repulsion by up to 4% at 20 to 110 eV, and by up to 16% at a few eV.", "formulas": "ZBL, Kr–C and Molière aren't calculations of this pair. They're the general screened Coulomb formulas that simulators of sputtering and implantation use, with the last two on Firsov's screening length, as in SDTrimSP's manual (Mutzke et al., report IPP 2019-02).", "numerical_checks": "A sample of 89 pairs was searched again, about twice as widely. Atoms with open d shells are the hardest to search, and there is one such atom in 39 of those pairs, and two in 14. Of the sample's 1845 distances, the second search was over 0.05 eV lower at 5 (at worst by 0.08 eV, for Mg–La at 2.2 Å, or 4% of its energy of 2.11 eV), and the first at 4 (at worst by 0.12 eV, for Br–Zr at 2 Å, or 7.1% of its energy of -1.67 eV). At 24 test geometries of 12 pairs, a much finer grid, exact integrals on the same density, and dropping fewer nearly dependent functions each moved r²SCAN's repulsion by at most 0.004 eV, and at most 0.7%.", "lab_check": "This sort of pair hasn't been checked against measurements, which we have only for pairs of noble gases. Pairs of noble gases missed our check against 26 curves of 14 pairs, which were fitted to the scattering of fast beams between 1954 and 1974, and mostly come from one review (Leonas, Sov. Phys. Usp. 15, 266 (1973)). At the middles of those curves, from 0.4 to 78 eV, r²SCAN's closest approach is off by a mean 5.4% (the mark was 5%, the signed mean is +3.7% and the worst 13%), CCSD(T)'s by 5.4% and the ZBL formula's by 9.7%. In its changes between pairs, of a mean 0.61 Å, r²SCAN is off by 21% (the mark was a third), with the right sign in 219 of the 222 over 0.1 Å.", "doubts": ["All the methods lack spin–orbit coupling, which is strong in Tl. In rough tests of six pairs with W, Pt, Pb or Bi (smeared r²SCAN without spin, in the double-zeta basis), it raised the repulsion by 8 to 48% at 2 to 5 eV, and moved it by up to 5% near 35 eV, and by at most 0.6% over 200 eV. So the last few eV are probably too low, and the free atom's spin needn't be the real one's."], "free_atoms_in_r²SCAN": {"Te": {"spin": 2, "highest_filled_level_eV": -5.5}, "Tl": {"spin": 1, "highest_filled_level_eV": -2.89}}, "energies_eV": [{"distance_Å": 0.4, "r²SCAN": 9007.3, "LDA": 8983.9, "PBE0": 9001.5, "ωB97M-V": 9006.7, "Hartree–Fock": 9019.3, "ZBL": 9920.7, "Kr–C": 8539.7, "Molière": 10405.8}, {"distance_Å": 0.45, "r²SCAN": 6320.6, "LDA": 6300.7, "PBE0": 6316.4, "ωB97M-V": 6320.8, "Hartree–Fock": 6333.5, "ZBL": 6976.8, "Kr–C": 5923.5, "Molière": 7495.4}, {"distance_Å": 0.5, "r²SCAN": 4594.5, "LDA": 4577.1, "PBE0": 4591.4, "ωB97M-V": 4595.4, "Hartree–Fock": 4608.9, "ZBL": 5019.6, "Kr–C": 4202.8, "Molière": 5479.5}, {"distance_Å": 0.6, "r²SCAN": 2589.4, "LDA": 2574.8, "PBE0": 2587.7, "ωB97M-V": 2591.4, "Hartree–Fock": 2606.3, "ZBL": 2739.2, "Kr–C": 2231.6, "Molière": 3022.8}, {"distance_Å": 0.7, "r²SCAN": 1506.3, "LDA": 1495.0, "PBE0": 1505.5, "ωB97M-V": 1508.6, "Hartree–Fock": 1522.6, "ZBL": 1576.1, "Kr–C": 1249.4, "Molière": 1718.0}, {"distance_Å": 0.8, "r²SCAN": 912.4, "LDA": 903.5, "PBE0": 911.8, "ωB97M-V": 914.4, "Hartree–Fock": 924.3, "ZBL": 943.5, "Kr–C": 726.1, "Molière": 997.3}, {"distance_Å": 0.9, "r²SCAN": 574.3, "LDA": 566.6, "PBE0": 573.8, "ωB97M-V": 575.8, "Hartree–Fock": 583.9, "MP2": 577.6, "CCSD(T)": 579.3, "ZBL": 583.2, "Kr–C": 433.4, "Molière": 588.2}, {"distance_Å": 1.0, "r²SCAN": 364.4, "LDA": 358.3, "PBE0": 363.9, "ωB97M-V": 365.3, "Hartree–Fock": 372.5, "MP2": 365.7, "CCSD(T)": 367.6, "ZBL": 370.3, "Kr–C": 263.7, "Molière": 351.3}, {"distance_Å": 1.1, "r²SCAN": 232.4, "LDA": 227.7, "PBE0": 232.0, "ωB97M-V": 233.0, "Hartree–Fock": 238.3, "MP2": 232.8, "CCSD(T)": 234.3, "ZBL": 240.8, "Kr–C": 162.8, "Molière": 211.9}, {"distance_Å": 1.2, "r²SCAN": 149.4, "LDA": 145.6, "PBE0": 149.1, "ωB97M-V": 149.8, "Hartree–Fock": 153.7, "MP2": 149.1, "CCSD(T)": 150.4, "ZBL": 160.0, "Kr–C": 101.6, "Molière": 128.9}, {"distance_Å": 1.3, "r²SCAN": 96.82, "LDA": 93.77, "PBE0": 96.61, "ωB97M-V": 97.15, "Hartree–Fock": 100.3, "MP2": 96.23, "CCSD(T)": 97.32, "ZBL": 108.3, "Kr–C": 63.96, "Molière": 78.94}, {"distance_Å": 1.4, "r²SCAN": 63.1, "LDA": 60.56, "PBE0": 62.99, "ωB97M-V": 63.39, "Hartree–Fock": 66.08, "MP2": 62.4, "CCSD(T)": 63.37, "ZBL": 74.68, "Kr–C": 40.54, "Molière": 48.64}, {"distance_Å": 1.5, "r²SCAN": 41.12, "LDA": 38.95, "PBE0": 41.07, "ωB97M-V": 41.38, "Hartree–Fock": 43.78, "MP2": 40.42, "CCSD(T)": 41.3, "ZBL": 52.3, "Kr–C": 25.85, "Molière": 30.12}, {"distance_Å": 1.6, "r²SCAN": 26.56, "LDA": 24.67, "PBE0": 26.55, "ωB97M-V": 26.8, "Hartree–Fock": 29.0, "MP2": 25.93, "CCSD(T)": 26.71, "ZBL": 37.14, "Kr–C": 16.56, "Molière": 18.74}, {"distance_Å": 1.8, "r²SCAN": 10.19, "LDA": 8.706, "PBE0": 10.22, "ωB97M-V": 10.41, "Hartree–Fock": 12.32, "MP2": 9.766, "CCSD(T)": 10.37, "ZBL": 19.41, "Kr–C": 6.88, "Molière": 7.333}, {"distance_Å": 2.0, "r²SCAN": 2.693, "LDA": 1.493, "PBE0": 2.75, "ωB97M-V": 2.908, "Hartree–Fock": 4.59, "MP2": 2.459, "CCSD(T)": 2.902, "ZBL": 10.54, "Kr–C": 2.894, "Molière": 2.906}, {"distance_Å": 2.2, "r²SCAN": -0.649, "LDA": -1.653, "PBE0": -0.584, "ωB97M-V": -0.429, "Hartree–Fock": 1.086, "MP2": -0.747, "CCSD(T)": -0.425, "ZBL": 5.888, "Kr–C": 1.23, "Molière": 1.163}, {"distance_Å": 2.4, "r²SCAN": -1.999, "LDA": -2.868, "PBE0": -1.933, "ωB97M-V": -1.778, "Hartree–Fock": -0.394, "MP2": -2.003, "CCSD(T)": -1.778, "ZBL": 3.359, "Kr–C": 0.527, "Molière": 0.469}], "closest_approach": {"about": "The turning point of a head-on collision with that energy in the centre-of-mass frame, by interpolating each method's energies.", "values": [{"energy_eV": 1, "distance_Å": {"r²SCAN": 2.08, "LDA": 2.022, "PBE0": 2.084, "ωB97M-V": 2.093, "Hartree–Fock": 2.208, "MP2": 2.07, "CCSD(T)": 2.093, "ZBL": 2.85, "Kr–C": 2.249, "Molière": 2.233}, "formulas'_errors_in_%_of_r²SCAN's_distance": {"ZBL": 37.0, "Kr–C": 8.1, "Molière": 7.4}, "of_the_methods_but_Hartree–Fock": {"spread_in_%_of_r²SCAN's_distance": 3.4, "against_ZBL": "all stop the atoms closer together"}}, {"energy_eV": 3, "distance_Å": {"r²SCAN": 1.988, "LDA": 1.942, "PBE0": 1.99, "ωB97M-V": 1.996, "Hartree–Fock": 2.072, "MP2": 1.978, "CCSD(T)": 1.996, "ZBL": 2.441, "Kr–C": 1.992, "Molière": 1.993}, "formulas'_errors_in_%_of_r²SCAN's_distance": {"ZBL": 22.8, "Kr–C": 0.2, "Molière": 0.3}, "of_the_methods_but_Hartree–Fock": {"spread_in_%_of_r²SCAN's_distance": 2.7, "against_ZBL": "all stop the atoms closer together"}}, {"energy_eV": 10, "distance_Å": {"r²SCAN": 1.803, "LDA": 1.776, "PBE0": 1.804, "ωB97M-V": 1.808, "Hartree–Fock": 1.846, "MP2": 1.796, "CCSD(T)": 1.807, "ZBL": 2.018, "Kr–C": 1.714, "Molière": 1.734}, "formulas'_errors_in_%_of_r²SCAN's_distance": {"ZBL": 11.9, "Kr–C": -4.9, "Molière": -3.9}, "of_the_methods_but_Hartree–Fock": {"spread_in_%_of_r²SCAN's_distance": 1.7, "against_ZBL": "all stop the atoms closer together"}}, {"energy_eV": 30, "distance_Å": {"r²SCAN": 1.573, "LDA": 1.558, "PBE0": 1.572, "ωB97M-V": 1.574, "Hartree–Fock": 1.592, "MP2": 1.568, "CCSD(T)": 1.574, "ZBL": 1.664, "Kr–C": 1.467, "Molière": 1.501}, "formulas'_errors_in_%_of_r²SCAN's_distance": {"ZBL": 5.8, "Kr–C": -6.7, "Molière": -4.6}, "of_the_methods_but_Hartree–Fock": {"spread_in_%_of_r²SCAN's_distance": 1.1, "against_ZBL": "all stop the atoms closer together"}}, {"energy_eV": 100, "distance_Å": {"r²SCAN": 1.292, "LDA": 1.285, "PBE0": 1.292, "ωB97M-V": 1.293, "Hartree–Fock": 1.301, "MP2": 1.291, "CCSD(T)": 1.294, "ZBL": 1.321, "Kr–C": 1.203, "Molière": 1.252}, "formulas'_errors_in_%_of_r²SCAN's_distance": {"ZBL": 2.2, "Kr–C": -6.9, "Molière": -3.2}, "of_the_methods_but_Hartree–Fock": {"spread_in_%_of_r²SCAN's_distance": 0.6, "against_ZBL": "all stop the atoms closer together"}}, {"energy_eV": 300, "distance_Å": {"r²SCAN": 1.043, "LDA": 1.039, "PBE0": 1.043, "ωB97M-V": 1.044, "Hartree–Fock": 1.048, "MP2": 1.044, "CCSD(T)": 1.045, "ZBL": 1.048, "Kr–C": 0.974, "Molière": 1.031}, "formulas'_errors_in_%_of_r²SCAN's_distance": {"ZBL": 0.5, "Kr–C": -6.6, "Molière": -1.2}, "of_the_methods_but_Hartree–Fock": {"spread_in_%_of_r²SCAN's_distance": 0.6, "against_ZBL": "all stop the atoms closer together"}}, {"energy_eV": 1000, "distance_Å": {"r²SCAN": 0.781, "LDA": 0.779, "PBE0": 0.781, "ωB97M-V": 0.782, "Hartree–Fock": 0.784, "ZBL": 0.788, "Kr–C": 0.74, "Molière": 0.799}, "formulas'_errors_in_%_of_r²SCAN's_distance": {"ZBL": 0.9, "Kr–C": -5.2, "Molière": 2.4}, "of_the_methods_but_Hartree–Fock": {"spread_in_%_of_r²SCAN's_distance": 0.3, "against_ZBL": "all stop the atoms closer together"}}, {"energy_eV": 3000, "distance_Å": {"r²SCAN": 0.574, "LDA": 0.573, "PBE0": 0.573, "ωB97M-V": 0.574, "Hartree–Fock": 0.575, "ZBL": 0.584, "Kr–C": 0.552, "Molière": 0.601}, "formulas'_errors_in_%_of_r²SCAN's_distance": {"ZBL": 1.9, "Kr–C": -3.7, "Molière": 4.8}, "of_the_methods_but_Hartree–Fock": {"spread_in_%_of_r²SCAN's_distance": 0.2, "against_ZBL": "all stop the atoms closer together"}}]}, "momentum_transfer_cross_section": {"about": "The classical scattering integral of 1 − cos θ over the impact area, at that energy in the centre-of-mass frame, by our own quadrature. A calculated curve counts only where it's positive, so the pair's attraction is left out. The nuclear stopping is the energy that the moving atom loses to one at rest, integrated over the impact area, and so is that area times half its loss in a head-on collision. It's for the elements' mean masses, and leaves out electronic stopping.", "values": [{"energy_eV": 100, "area_Å²": {"r²SCAN": 5.96, "LDA": 5.89, "PBE0": 5.96, "ωB97M-V": 5.97, "Hartree–Fock": 6.04, "MP2": 5.94, "CCSD(T)": 5.97, "ZBL": 6.28, "Kr–C": 5.12, "Molière": 5.47}, "formulas'_errors_in_%_of_r²SCAN's_area": {"ZBL": 5.3, "Kr–C": -14.2, "Molière": -8.3}, "nuclear_stopping": {"Te on Tl": {"energy_in_the_laboratory_eV": 162, "eV_Å²": {"r²SCAN": 458.0, "ZBL": 483.0}}, "Tl on Te": {"energy_in_the_laboratory_eV": 260, "eV_Å²": {"r²SCAN": 734.0, "ZBL": 773.0}}}}, {"energy_eV": 300, "area_Å²": {"r²SCAN": 3.96, "LDA": 3.93, "PBE0": 3.96, "ωB97M-V": 3.97, "Hartree–Fock": 4.0, "MP2": 3.96, "CCSD(T)": 3.97, "ZBL": 4.02, "Kr–C": 3.43, "Molière": 3.79}, "formulas'_errors_in_%_of_r²SCAN's_area": {"ZBL": 1.3, "Kr–C": -13.5, "Molière": -4.3}, "nuclear_stopping": {"Te on Tl": {"energy_in_the_laboratory_eV": 487, "eV_Å²": {"r²SCAN": 914.0, "ZBL": 926.0}}, "Tl on Te": {"energy_in_the_laboratory_eV": 781, "eV_Å²": {"r²SCAN": 1460.0, "ZBL": 1480.0}}}}, {"energy_eV": 1000, "area_Å²": {"r²SCAN": 2.32, "LDA": 2.31, "PBE0": 2.32, "ωB97M-V": 2.32, "Hartree–Fock": 2.34, "ZBL": 2.33, "Kr–C": 2.05, "Molière": 2.36}, "formulas'_errors_in_%_of_r²SCAN's_area": {"ZBL": 0.5, "Kr–C": -11.7, "Molière": 1.7}, "nuclear_stopping": {"Te on Tl": {"energy_in_the_laboratory_eV": 1624, "eV_Å²": {"r²SCAN": 1780.0, "ZBL": 1790.0}}, "Tl on Te": {"energy_in_the_laboratory_eV": 2602, "eV_Å²": {"r²SCAN": 2860.0, "ZBL": 2870.0}}}}, {"energy_eV": 3000, "area_Å²": {"r²SCAN": 1.29, "LDA": 1.29, "PBE0": 1.29, "ωB97M-V": 1.29, "Hartree–Fock": 1.3, "ZBL": 1.33, "Kr–C": 1.18, "Molière": 1.4}, "formulas'_errors_in_%_of_r²SCAN's_area": {"ZBL": 2.4, "Kr–C": -8.8, "Molière": 7.9}, "nuclear_stopping": {"Te on Tl": {"energy_in_the_laboratory_eV": 4873, "eV_Å²": {"r²SCAN": 2980.0, "ZBL": 3060.0}}, "Tl on Te": {"energy_in_the_laboratory_eV": 7805, "eV_Å²": {"r²SCAN": 4780.0, "ZBL": 4900.0}}}}]}, "electronic_states": {"about": "In r²SCAN. The screening is the energy as a share of the bare nuclei's repulsion. The spin is the excess of electrons with one spin over those with the other, or 2S. Where S² is well over S(S + 1), the determinant mixes several spin states, and its spin needn't be the true ground state's. Other methods' spins are given where their lowest configuration's differs. A dipole is positive if the second atom's end is. The next configuration's energy is over the lowest's, and is given only where one that was run lies within 1 eV. It has to differ in its numbers of σ, π, δ or φ electrons, or of doubly filled orbitals.", "values": [{"distance_Å": 0.4, "screening": 0.0594, "electrons": "46 σ, 54 π, 25 δ, 8 φ", "spin": 3, "S²": 3.76, "highest_filled_level_eV": -4.32, "dipole_D": -2.44, "starts_tried": 15}, {"distance_Å": 0.45, "screening": 0.0469, "electrons": "46 σ, 53 π, 26 δ, 8 φ", "spin": 3, "S²": 3.76, "highest_filled_level_eV": -3.96, "dipole_D": 0.1, "next_configuration_eV": 0.36, "starts_tried": 20}, {"distance_Å": 0.5, "screening": 0.0379, "electrons": "46 σ, 53 π, 26 δ, 8 φ", "spin": 3, "S²": 3.76, "highest_filled_level_eV": -3.75, "dipole_D": 0.11, "next_configuration_eV": 0.35, "starts_tried": 21}, {"distance_Å": 0.6, "screening": 0.0256, "electrons": "46 σ, 54 π, 26 δ, 7 φ", "spin": 5, "S²": 8.76, "highest_filled_level_eV": -4.27, "dipole_D": -0.63, "spin_in_other_methods": {"LDA": 3, "PBE0": 3, "ωB97M-V": 3}, "next_configuration_eV": 0.04, "starts_tried": 30}, {"distance_Å": 0.7, "screening": 0.0174, "electrons": "46 σ, 56 π, 26 δ, 5 φ", "spin": 3, "S²": 3.76, "highest_filled_level_eV": -1.86, "dipole_D": -1.17, "next_configuration_eV": 0.41, "starts_tried": 22}, {"distance_Å": 0.8, "screening": 0.012, "electrons": "47 σ, 56 π, 26 δ, 4 φ", "spin": 3, "S²": 3.76, "highest_filled_level_eV": -1.72, "dipole_D": -0.14, "next_configuration_eV": 0.16, "starts_tried": 24}, {"distance_Å": 0.9, "screening": 0.00852, "electrons": "49 σ, 56 π, 24 δ, 4 φ", "spin": 1, "S²": 1.3, "highest_filled_level_eV": -2.55, "dipole_D": -0.35, "spin_in_other_methods": {"Hartree–Fock": 3}, "next_configuration_eV": 0.3, "starts_tried": 19}, {"distance_Å": 1.0, "screening": 0.00601, "electrons": "49 σ, 56 π, 24 δ, 4 φ", "spin": 1, "S²": 0.76, "highest_filled_level_eV": -2.3, "dipole_D": -0.71, "starts_tried": 10}, {"distance_Å": 1.1, "screening": 0.00422, "electrons": "49 σ, 56 π, 24 δ, 4 φ", "spin": 1, "S²": 0.75, "highest_filled_level_eV": -2.59, "dipole_D": -1.0, "starts_tried": 9}, {"distance_Å": 1.2, "screening": 0.00296, "electrons": "49 σ, 56 π, 24 δ, 4 φ", "spin": 1, "S²": 0.75, "highest_filled_level_eV": -3.03, "dipole_D": -0.89, "starts_tried": 6}, {"distance_Å": 1.3, "screening": 0.00208, "electrons": "49 σ, 56 π, 24 δ, 4 φ", "spin": 1, "S²": 0.75, "highest_filled_level_eV": -3.48, "dipole_D": -0.62, "starts_tried": 6}, {"distance_Å": 1.4, "screening": 0.00146, "electrons": "49 σ, 56 π, 24 δ, 4 φ", "spin": 1, "S²": 0.75, "highest_filled_level_eV": -3.87, "dipole_D": -0.34, "starts_tried": 6}, {"distance_Å": 1.5, "screening": 0.00102, "electrons": "49 σ, 56 π, 24 δ, 4 φ", "spin": 1, "S²": 0.75, "highest_filled_level_eV": -4.21, "dipole_D": -0.09, "starts_tried": 6}, {"distance_Å": 1.6, "screening": 0.000701, "electrons": "49 σ, 56 π, 24 δ, 4 φ", "spin": 1, "S²": 0.76, "highest_filled_level_eV": -4.51, "dipole_D": 0.16, "starts_tried": 7}, {"distance_Å": 1.8, "screening": 0.000302, "electrons": "49 σ, 56 π, 24 δ, 4 φ", "spin": 1, "S²": 0.76, "highest_filled_level_eV": -5.04, "dipole_D": 0.67, "starts_tried": 7}, {"distance_Å": 2.0, "screening": 8.88e-05, "electrons": "49 σ, 56 π, 24 δ, 4 φ", "spin": 1, "S²": 0.76, "highest_filled_level_eV": -5.49, "dipole_D": 1.27, "starts_tried": 7}, {"distance_Å": 2.2, "screening": -2.35e-05, "electrons": "49 σ, 56 π, 24 δ, 4 φ", "spin": 1, "S²": 0.76, "highest_filled_level_eV": -5.85, "dipole_D": 1.95, "starts_tried": 6}, {"distance_Å": 2.4, "screening": -7.91e-05, "electrons": "49 σ, 56 π, 24 δ, 4 φ", "spin": 1, "S²": 0.76, "highest_filled_level_eV": -5.67, "dipole_D": 2.68, "next_configuration_eV": 0.64, "starts_tried": 9}]}, "convergence_with_the_basis": [{"distance_Å": 0.6, "r²SCAN_eV": {"double_zeta": 2633.2, "triple_zeta": 2589.4, "quadruple_zeta": 2575.9}, "triple_over_quadruple_in_%": 0.5}, {"distance_Å": 1.0, "r²SCAN_eV": {"double_zeta": 370.6, "triple_zeta": 364.4, "quadruple_zeta": 362.8}, "triple_over_quadruple_in_%": 0.5}, {"distance_Å": 1.6, "r²SCAN_eV": {"double_zeta": 27.05, "triple_zeta": 26.56, "quadruple_zeta": 26.35}, "triple_over_quadruple_in_%": 0.8}, {"distance_Å": 2.0, "r²SCAN_eV": {"double_zeta": 2.775, "triple_zeta": 2.693, "quadruple_zeta": 2.63}, "triple_over_quadruple_in_%": 2.4}], "against_VASP": {"about": "How close VASP's PAW files can come. These are other runs than those above: r²SCAN without spin and with Fermi smearing of 0.3 eV, for the pair and its atoms, so that both codes treat spin and occupations alike. The values are free energies. VASP had its PBE-made files, a cubic box of 11 Å and the stated cutoff. Its error is against PySCF with all electrons, and includes those of its frozen cores, its overlapping spheres, its cutoff and its box, and that of PySCF's basis. The box's reached 3.5% in tests with Cs, at 3 eV. VASP's error is given as a percentage only where the all-electron repulsion is over 3 eV. A null is a run that didn't converge or finish, as VASP's may not where its spheres overlap far.", "values": [{"distance_Å": 1.1, "all_electrons_eV": 232.6, "VASP_eV": {"Te and Tl at 400 eV": 74.62, "Te and Tl_d at 400 eV": 111.6, "Te_sv_GW and Tl_sv_GW at 900 eV": 232.3}, "error_in_%": {"Te and Tl at 400 eV": -67.9, "Te and Tl_d at 400 eV": -52.0, "Te_sv_GW and Tl_sv_GW at 900 eV": -0.1}}, {"distance_Å": 1.2, "all_electrons_eV": 149.6, "VASP_eV": {"Te and Tl at 400 eV": 62.05, "Te and Tl_d at 400 eV": 85.9, "Te_sv_GW and Tl_sv_GW at 900 eV": 149.8}, "error_in_%": {"Te and Tl at 400 eV": -58.5, "Te and Tl_d at 400 eV": -42.6, "Te_sv_GW and Tl_sv_GW at 900 eV": 0.2}}, {"distance_Å": 1.3, "all_electrons_eV": 97.01, "VASP_eV": {"Te and Tl at 400 eV": 50.77, "Te and Tl_d at 400 eV": 65.97, "Te_sv_GW and Tl_sv_GW at 900 eV": 98.32}, "error_in_%": {"Te and Tl at 400 eV": -47.7, "Te and Tl_d at 400 eV": -32.0, "Te_sv_GW and Tl_sv_GW at 900 eV": 1.3}}, {"distance_Å": 1.4, "all_electrons_eV": 63.32, "VASP_eV": {"Te and Tl at 400 eV": 40.65, "Te and Tl_d at 400 eV": 49.51, "Te_sv_GW and Tl_sv_GW at 900 eV": 64.65}, "error_in_%": {"Te and Tl at 400 eV": -35.8, "Te and Tl_d at 400 eV": -21.8, "Te_sv_GW and Tl_sv_GW at 900 eV": 2.1}}, {"distance_Å": 1.5, "all_electrons_eV": 41.35, "VASP_eV": {"Te and Tl at 400 eV": 31.49, "Te and Tl_d at 400 eV": 35.73, "Te_sv_GW and Tl_sv_GW at 900 eV": 42.09}, "error_in_%": {"Te and Tl at 400 eV": -23.8, "Te and Tl_d at 400 eV": -13.6, "Te_sv_GW and Tl_sv_GW at 900 eV": 1.8}}, {"distance_Å": 1.6, "all_electrons_eV": 26.8, "VASP_eV": {"Te and Tl at 400 eV": 23.26, "Te and Tl_d at 400 eV": 24.68, "Te_sv_GW and Tl_sv_GW at 900 eV": 27.04}, "error_in_%": {"Te and Tl at 400 eV": -13.2, "Te and Tl_d at 400 eV": -7.9, "Te_sv_GW and Tl_sv_GW at 900 eV": 0.9}}, {"distance_Å": 1.8, "all_electrons_eV": 10.45, "VASP_eV": {"Te and Tl at 400 eV": 10.57, "Te and Tl_d at 400 eV": 10.17, "Te_sv_GW and Tl_sv_GW at 900 eV": 10.42}, "error_in_%": {"Te and Tl at 400 eV": 1.1, "Te and Tl_d at 400 eV": -2.7, "Te_sv_GW and Tl_sv_GW at 900 eV": -0.3}}, {"distance_Å": 2.0, "all_electrons_eV": 2.952, "VASP_eV": {"Te and Tl at 400 eV": 3.36, "Te and Tl_d at 400 eV": 2.88, "Te_sv_GW and Tl_sv_GW at 900 eV": 2.916}}, {"distance_Å": 2.2, "all_electrons_eV": -0.442, "VASP_eV": {"Te and Tl at 400 eV": -0.124, "Te and Tl_d at 400 eV": -0.473, "Te_sv_GW and Tl_sv_GW at 900 eV": -0.46}}, {"distance_Å": 2.4, "all_electrons_eV": -1.926, "VASP_eV": {"Te and Tl at 400 eV": -1.728, "Te and Tl_d at 400 eV": -1.938, "Te_sv_GW and Tl_sv_GW at 900 eV": -1.934}}]}, "run_times": ["a free atom's levels in PySCF, in r²SCAN and then Hartree–Fock, to choose its frozen core, 2 runs (1 atoms): 5 to 9 s each on 16 vCPUs (AMD EPYC).", "all-electron runs of a free atom in PySCF: a search of its configurations in r²SCAN, and then LDA, PBE0, ωB97M-V, Hartree–Fock, MP2 and CCSD(T), 2 runs (1 atoms): 54 to 67 s each on 16 vCPUs (AMD EPYC).", "all-electron runs of the pair at each distance in PySCF: a search of its configurations in r²SCAN, and then LDA, PBE0, ωB97M-V, Hartree–Fock, MP2 and CCSD(T) (2 atoms): 7,500 s on 32 vCPUs (AMD EPYC).", "a search of the pair's configurations, in all-electron Hartree–Fock in PySCF (2 atoms): 1,427 s on 32 vCPUs (AMD EPYC).", "all-electron r²SCAN single points without spin in PySCF, of the pair and its atoms (2 atoms): 433 s on 16 vCPUs (AMD EPYC)."]}